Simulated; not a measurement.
{"formula": "BaFeRuP2", "space_group": "I-4m2", "property": "electric field gradients and quadrupole couplings", "method": {"name": "r²SCAN", "program": "dft", "known_error": "In our tests on 74 crystals, none a known magnet or with a U, 83 quadrupole couplings lay typically 10% from the measured ones, but small ones can be far off, and in four salts with nearly degenerate d orbitals Fe's Mössbauer splittings were mostly 1.6 to 3 times too large."}, "notes": ["The gradients are for atoms at rest. Vzz is the tensor's principal value of largest size. A coupling is the size of eQVzz/h, for the isotope's tabulated quadrupole moment Q (Stone, IAEA, INDC(NDS)-0833, 2021).", "The gradients are those of the magnetic state, whose order, uneven filling of the orbitals or slight distortion can give a site a gradient or an asymmetry that the structure's symmetry forbids. Where it makes a site's atoms differ, the largest is given. An NQR line leaves out the hyperfine field of that order, which would split it.", "The remaining notes are on the crystal's structure and ground state.", "r²SCAN puts the magnetic metals Cr, Fe and Co too low in energy beside many of their compounds, so one that has been made can seem unstable, most of all where that element is among its competing phases.", "r²SCAN can give a metal moments that are too large, or that the real one lacks, and can choose the wrong order."], "caution": "Some of these results are doubtful; see the notes after them.", "structure": {"cell": {"a": 3.921, "c": 12.603}, "sites": [["Ba", "2a", 0, 0, 0], ["Fe", "2c", 0, 0.5, 0.25], ["Ru", "2d", 0, 0.5, 0.75], ["P", "4e", 0, 0, 0.3453]], "relaxed_in": "r²SCAN", "starting_structure": "a calculated one from the Alexandria database"}, "values": {"sites": {"Ba": {"Vzz_1e21_V_per_m2": -11.0, "asymmetry": 0.03, "Vzz_axis": "along c", "isotope": "137Ba", "quadrupole_coupling_size_MHz": 62.8, "highest_NQR_line_MHz": 31.4}, "Fe": {"Vzz_1e21_V_per_m2": 1.56, "asymmetry": 0.12}, "Ru": {"Vzz_1e21_V_per_m2": 4.11, "asymmetry": 0.0, "isotope": "101Ru", "quadrupole_coupling_size_MHz": 45.7, "highest_NQR_line_MHz": 13.7}, "P": {"Vzz_1e21_V_per_m2": 0.68, "asymmetry": 0.37}}}, "ground_state": {"method": "r²SCAN", "program": "dft", "energy_above_hull_meV_per_atom": 48, "magnetic_order": "antiferromagnetic"}, "notes_on_the_results": {"notes": ["At Fe, Ru and P, a coarser mesh of k-points may change the gradient by up to a quarter, or by 0.04 × 10²¹ V/m² where it is small."]}, "run_times": {"this_property": ["r²SCAN single point with electric field gradients, 2 runs (10 atoms, spin-polarised): 61 s (972 k-points) and 2.7 min (2,160 k-points) on 16 vCPUs (AMD EPYC)."]}}